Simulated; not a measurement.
{"formula": "LaTiO3", "space_group": "Pnma", "property": "a calculation that gave no result", "of": {"calculation": "a search for hops corrected by DFT", "settings": {"ion": "La", "by": "interstitial", "directions": 1}}, "method": {"name": "a search for hops corrected by DFT, for the crystal as relaxed in r²SCAN+U (U = 1.4 eV on Ti)", "program": "UPET 0.3.1, and the DFT code"}, "notes": ["Those differ slightly, which adds to the error of any difference between the runs, and can by itself fail a check.", "The remaining notes are on the crystal's structure and ground state.", "r²SCAN+U can choose the wrong magnetic order, or give one to a crystal that really has none.", "A U can give moments to a compound with one d electron that really has none, as it does the metal SrVO₃, and VO₂, whose ions really pair."], "caution": "The crystal's structure or ground state is in some doubt; see the notes after the results.", "structure": {"cell": {"a": 5.637, "b": 7.963, "c": 5.621}, "sites": [["La", "4c", 0.0517, 0.25, 0.4922], ["Ti", "4a", 0, 0, 0], ["O", "4c", 0.4907, 0.25, 0.585], ["O", "8d", 0.1999, 0.5424, 0.7093]], "relaxed_in": "r²SCAN+U (U = 1.4 eV on Ti)", "starting_structure": "a measured one from the Crystallography Open Database"}, "ground_state": {"method": "r²SCAN+U", "program": "dft", "energy_above_hull_meV_per_atom": 0, "magnetic_order": "antiferromagnetic"}, "notes_on_the_results": {"notes": ["No barrier is given for interstitial La, since DFT didn't settle the saddle in 10 steps from the learned potential's structure. The search ran in the learned potential PET-OMat, in a supercell of 80 atoms that repeats every 11.2 Å, with the crystal's lattice held. The interstitial is made by adding La³⁺, against a uniform background charge. A real interstitial may take a lower charge than that. As the potential relaxes it in this supercell, without DFT, the interstitial can rest in several forms. Form A is at (0.22, 0.25, 0.81), with 6 O at 2.31 to 2.68 Å and 4 Ti at 2.79 to 2.99 Å. Form B, which is 0.02 eV higher, is a pair of La atoms 2.80 Å apart that share one La site. Form C, which is 0.17 eV higher, is a pair of La atoms 2.77 Å apart that share one La site. In r²SCAN+U, form B is the lowest, and form A is 0.03 eV higher and form C is 0.65 eV higher. As DFT relaxed form A, an atom moved 0.9 Å, so its energy may be another form's. Energies are counted from the interstitial's lowest form, and the potential's values, in the same supercell, are in brackets. Those, and the lengths of the hops, come from structures that the potential relaxed and DFT didn't. The interstitial's hop calculated in r²SCAN+U is one from form C to form C, in which 3 atoms move together, by 1.26, 1.26 and 1.11 Å, with its saddle at 1.53 eV (0.30). DFT's steps broke off before they had settled the saddle at 1.53 eV, so that energy is only the last step's, and is no result. The potential's own energies, on structures that it relaxed and DFT didn't, give 0.30 eV in this supercell. Taken as they stand, DFT's give a path along b at 1.53 eV. That figure comes from a run that broke down, so it is no result. In the supercell the potential has 0.30 eV for the saddle that limits its own easiest path, and on the same structures, with no atom moved, a second potential, MACE-MPA-0, has 0.19 eV.", "The remaining notes are on the crystal's structure and ground state.", "The lowest calculated mixture of competing phases rests on the fitted energy of Ti, with which that metal's compounds are usually off by 0.1 eV for each of its atoms, and seldom by over 0.3. Alloys and other metal-rich compounds of Ti are left out in r²SCAN+U, and one of them might lower the mixture."]}, "run_times": {"this_calculation": ["The learned potential PET-OMat, relaxations and nudged elastic bands for an interstitial's hops (81 atoms, at least 11 paths, minima and saddles relaxed again with 321 atoms): 13 min on 16 vCPUs (AMD EPYC).", "The learned potential PET-OMat, finite-difference Hessian to precondition DFT's steps, 4 runs (81 atoms): 49 to 54 s each on 4 vCPUs (Intel Xeon), summing to 3.5 min.", "r²SCAN+U single point, 35 runs (81 atoms, 1 k-point, spin-polarised, charged cell): 85 s to 4.8 min each on 4 vCPUs (AMD EPYC), summing to 78 min.", "r²SCAN+U single point (81 atoms, 1 k-point, spin-polarised, charged cell): 8.8 min on 4 vCPUs (AMD EPYC).", "Together these used 9.5 vCPU-hours."]}}